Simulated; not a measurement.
{"formula": "Ti12RhAl3", "space_group": "P4/mmm", "property": "relaxed structure and formation energy", "method": {"name": "r²SCAN", "program": "dft", "known_error": "On alloys and other crystals with few anions or none in our tests, it missed measured formation enthalpies by 0.05 eV per atom and volumes by 1.5% on average. Its competing phases and elements may have used any of our builds. Put on one zero, their energies agreed within 0.13 meV per atom in nine of ten, but about one magnetic run in fifty ended in another state."}, "notes": ["A learned potential took the relaxation's first steps, and DFT finished it. No distortion of lower symmetry was looked for, except any that an order of spins or orbitals brings, so the crystal may be unstable against one.", "The hull is built from a list of measured and predicted phases of these elements, in the same method. Most of those were relaxed by a learned potential and then loosely by DFT, which in a few left the potential's cell as it was.", "In our tests the cohesive energies of 22 transition metals missed by 0.4 eV per atom on average, and a compound carries its elements' errors in proportion.", "The states at the Fermi level are averaged over about 0.1 eV.", "A label such as Ti1 counts that element's sites, in the structure's order.", "The formation energy is relative to ω-Ti (lower in r²SCAN than its usual form), fcc Rh and fcc Al.", "Our list of phases has no other structure of this formula, so none was compared."], "caution": "Some of these results are doubtful; see the notes after them.", "values": {"formation_energy_eV_per_atom": -0.265, "energy_above_hull_meV_per_atom": 82, "cohesive_energy_eV_per_atom": 4.79, "band_gap_eV": 0.0, "states_at_fermi_level_per_eV_per_atom": 1.08, "unenhanced_sommerfeld_coefficient_mJ_per_K2_per_mol_of_atoms": 2.54, "density_g_per_cm3": 4.8, "volume_Å3_per_atom": 16.38, "magnetic_order": "antiferromagnetic", "kind_of_order_is_decided_in_this_method": false, "net_moment_μB_per_formula_unit": 0.0, "dimensions_of_bonding": 3, "is_polar": false, "nearest_neighbours_Å": {"Ti–Al": 2.82, "Ti–Rh": 2.82, "Ti–Ti": 2.82}, "neighbours": {"Ti1": "4 Rh at 2.82 Å and 8 Ti at 2.87 Å [cuboctahedron]", "Ti2 and Ti3": "4 Al at 2.82 Å and 8 Ti at 2.85 to 2.90 Å [cuboctahedron]", "Ti4": "8 Ti (4 at 2.82, 2 at 2.85 and 2 at 2.87 Å), 2 Al at 2.86 Å and 2 Rh at 2.87 Å [cuboctahedron]", "Ti5": "8 Ti (4 at 2.82, 2 at 2.86 and 2 at 2.90 Å) and 4 Al (2 at 2.86 and 2 at 2.89 Å) [cuboctahedron]", "Rh": "12 Ti (4 at 2.82 and 8 at 2.87 Å) [cuboctahedron]", "Al1 and Al2": "12 Ti at 2.82 to 2.89 Å [cuboctahedron]"}, "shortest_distances_of_other_pairs_Å": {"Rh–Rh": 3.98, "Al–Al": 3.98}, "lowest_mixture_of_other_formulas": [{"formula": "Ti3Al", "space_group": "P6_3/mmc", "share_of_atoms": 0.75, "formation_energy_eV_per_atom": -0.296, "structure_is_from": "the Materials Project"}, {"formula": "Ti2Rh", "space_group": "I4/mmm", "share_of_atoms": 0.188, "formation_energy_eV_per_atom": -0.667, "structure_is_from": "the Materials Project"}, {"formula": "Ti", "share_of_atoms": 0.062}], "energy_above_that_mixture_meV_per_atom": 82}, "structure": {"cell": {"a": 3.982, "c": 16.532}, "sites": [["Ti", "1a", 0, 0, 0], ["Ti", "1b", 0, 0, 0.5], ["Ti", "2g", 0, 0, 0.2485], ["Ti", "4i", 0, 0.5, 0.125], ["Ti", "4i", 0, 0.5, 0.3761], ["Rh", "1c", 0.5, 0.5, 0], ["Al", "1d", 0.5, 0.5, 0.5], ["Al", "2h", 0.5, 0.5, 0.249]], "relaxed_in": "r²SCAN", "before_relaxation": {"source": "a calculated one from the Alexandria database", "space_group": "P4/mmm", "cell": {"a": 3.993, "c": 16.465}, "sites": [["Ti", "1a", 0, 0, 0], ["Ti", "1b", 0, 0, 0.5], ["Ti", "2g", 0, 0, 0.2492], ["Ti", "4i", 0, 0.5, 0.1262], ["Ti", "4i", 0, 0.5, 0.3764], ["Rh", "1c", 0.5, 0.5, 0], ["Al", "1d", 0.5, 0.5, 0.5], ["Al", "2h", 0.5, 0.5, 0.2496]]}}, "notes_on_the_results": {"notes": ["The magnetic order is undecided, since the lowest states are too close to rank with confidence. DFT often gives a metal weak moments that the real one lacks, so this one's may not be real."]}, "run_times": {"relaxation_and_ground_state": ["The learned potential PET-MAD, first guess at the structure, which DFT may not use (16 atoms): 16 s on 4 vCPUs (AMD EPYC).", "r²SCAN single point, 3 runs (16 atoms): from 14 s (243 k-points, light settings) to 43 s (32 k-points, spin-polarised) on 4 vCPUs (Intel Xeon), summing to 74 s.", "r²SCAN single point, 15 runs (16 atoms): from 12 s (243 k-points, spin-polarised, light settings) to 2.0 min (864 k-points, spin-polarised) on 16 vCPUs, summing to 9.6 min.", "r²SCAN relaxation, 5 runs (16 atoms, spin-polarised): from 40 s (196 k-points, 5 steps) to 3.8 min (864 k-points, 5 steps) on 16 vCPUs (Intel Xeon), summing to 7.9 min.", "r²SCAN single point with band energies (16 atoms, 864 k-points, bands at 111 k-points, spin-polarised): 1.7 min on 16 vCPUs (Intel Xeon).", "Together these used 5.2 vCPU-hours."]}}